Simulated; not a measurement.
{"formula": "La2MgPd", "space_group": "P4/mmm", "property": "plasma frequency and Fermi velocity", "method": {"name": "r²SCAN", "program": "The DFT code and BoltzTraP2 26.3.1", "known_error": "In our tests on 28 metals, its plasma frequencies missed the measured ones by 13% in the median and were mostly too high, most of all in the magnets Fe and FeSn, at 1.7 and 2.6 times the measured."}, "notes": ["BoltzTraP2 interpolated the bands from 175 irreducible k-points. The sums over the Fermi surface are at 300 K, without spin–orbit coupling. The plasma frequency is Drude's, unscreened. All electrons are taken to have one mean free path λ, which isn't calculated. Correlations that make electrons heavier are left out."], "structure": {"cell": {"a": 3.785, "c": 7.863}, "sites": [["La", "2g", 0, 0, 0.2845], ["Mg", "1c", 0.5, 0.5, 0], ["Pd", "1d", 0.5, 0.5, 0.5]], "relaxed_in": "r²SCAN", "starting_structure": "a calculated one from the Alexandria database"}, "values": {"plasma_frequency_eV": 3.88, "rms_fermi_velocity_1e5_m_per_s": 4.47, "resistivity_times_mean_free_path_1e-16_ohm_m2": 15.5, "lowest_plasma_frequency_eV": 3.68, "highest_plasma_frequency_eV": 3.97, "resistivity_times_mean_free_path_along_best_axis_1e-16_ohm_m2": 14.2, "resistivity_times_mean_free_path_along_worst_axis_1e-16_ohm_m2": 18.9}, "ground_state": {"method": "r²SCAN", "program": "dft", "energy_above_hull_meV_per_atom": 74, "magnetic_order": "none"}, "notes_on_the_results": {"notes": ["The plasma frequency is 3.97 eV in the ab plane and 3.68 along c, with a root mean square of 3.88. On their own k-mesh, these sums have 0.81 states per eV and atom at the Fermi level.", "The resistivity times λ is 14.2 × 10⁻¹⁶ Ω m² in the ab plane and 18.9 along c, with a harmonic mean of 15.5."]}, "run_times": {"this_property": ["r²SCAN single point with band energies, 3 runs (4 atoms, 384 k-points): from 16 s (bands at 75 k-points) to 22 s (bands at 320 k-points) on 4 vCPUs (Intel Xeon), summing to 58 s.", "BoltzTraP2, band interpolation and Boltzmann transport, 2 runs (4 atoms, 4 bands): 5 s (75 irreducible k-points) and 5 s (175 irreducible k-points) on 4 vCPUs (AMD EPYC).", "Together these used 4.5 vCPU-minutes."]}}